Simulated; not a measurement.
{"formula": "Cu2ZnSnSe3S", "space_group": "P1", "property": "point defect", "of": {"defect": "Mg on Cu's site", "site": ["Cu", "1a", 0, 0, 0]}, "method": {"name": "HSE06 supercell at one k-point, with the atoms held where r²SCAN left them after a search in PBEsol, and corrected for its size", "program": "VASP 6.6.1, with our DFT code for the band gap and the permittivities, and pydefect 0.10.1 for the correction"}, "notes": ["A shallow level's depth isn't the hybrid's own, since the model takes its mass and permittivity from the study in r²SCAN.", "The remaining notes are on the crystal's structure and ground state.", "r²SCAN puts Cu's and Ag's filled d levels too high, so such a compound's gap is typically 0.6 to 1.1 eV too narrow, and can close."], "caution": "Some of these results are doubtful; see the notes after them.", "values": {"host_band_gap_eV": 0.91, "stable_charges": [1, 0], "transition_levels": [{"charges": "+1/0", "above_valence_band_eV": 0.91, "below_conduction_band_eV": 0.0, "kind": "shallow donor"}]}, "structure": {"cell": {"a": 5.625, "b": 5.627, "c": 6.872, "alpha": 114.05, "beta": 113.9, "gamma": 90.16}, "sites": [["Cu", "1a", 0, 0, 0], ["Cu", "1a", 0.2953, 0.7635, 0.5282], ["Zn", "1a", 0.5277, 0.4827, 0.0084], ["Sn", "1a", 0.7702, 0.2402, 0.5157], ["Se", "1a", 0.1623, 0.6411, 0.7755], ["Se", "1a", 0.3739, 0.373, 0.2542], ["Se", "1a", 0.9134, 0.8537, 0.2547], ["S", "1a", 0.6448, 0.1129, 0.7714]], "relaxed_in": "r²SCAN", "starting_structure": "a calculated one from the Materials Project"}, "ground_state": {"method": "r²SCAN", "program": "our DFT code", "energy_above_hull_meV_per_atom": 16, "magnetic_order": "none"}, "notes_on_the_results": {"notes": ["Charges from +1 to −1 were calculated, in a supercell of 48 atoms whose images lie 10.5 Å apart. There, at one mean-value k-point, away from Γ, VASP relaxed twelve defect structures with PBEsol, and then, with r²SCAN, the best at each charge that the defect held. A relaxation stops, often at its first step in the second functional, once it is predicted to gain under 4 meV more in the first or 8 meV in the second, and that gain is counted. One that runs out of steps may have up to 50 meV left. The size correction (after Kumagai and Oba) uses a static permittivity of 12.4 to 13.3 by axis, from our DFT code's perturbation theory with r²SCAN. That functional gives this crystal a direct gap of only 0.19 eV, so the permittivity is a rough one, from a coarse k-mesh that avoids the points of high symmetry. Of two sites it is on the one that is lowest at a charge of +1, by 0.01 eV in PBEsol. Its other charges were started only there, and on another site its levels may differ.", "VASP then ran HSE06 on two of the defect's structures and on the perfect cell, with the atoms held. Those are the states that were stable in r²SCAN or might become so, and the hybrid hasn't tested any other charge. The valence-band top is the perfect cell's highest level, moved by r²SCAN's step from its k-point to the true top, and the gap of 0.9 eV is HSE06's by our DFT code. These values leave out spin–orbit coupling, which narrows the ground state's gap by 0.02 eV.", "As the Fermi level rises through the gap, the defect's charge goes from +1 to 0. (+1/0) is shallow: no deeper state of its electron was found, and a hydrogen-like model with a calculated band mass of 0.099 free-electron masses binds it by under 0.01 eV. No negative state was found to be stable in the gap.", "Counting from the valence-band top, the study from r²SCAN's energies, in the same gap, has (+1/0) shallow, under 0.01 eV from the conduction-band bottom by a hydrogen-like model.", "At a charge of +1, it has 1 S at 2.43 Å and 3 Se at 2.53 Å, where Cu had 1 S at 2.27 Å and 3 Se at 2.42 Å.", "In HSE06 some of the charge is in a band at a charge of 0, so that state is left out.", "At a charge of −1 the extra electrons spread widely from each of the search's usual starting structures that settled in PBEsol, whose conduction band lies too low. So four distorted starting structures were relaxed again at a k-point where that band lies 0.25 eV higher. The lowest structure that kept those electrons localised was relaxed in r²SCAN at the usual k-point, and kept them there too.", "These further numbers aren't settled. A state at a charge of 0 isn't counted, since some of the charge is in a band. If it is counted, then by HSE06's own states, at +1 and 0, (+1/0) lies 0.60 eV inside the conduction band. The energy of so spread an electron depends on the cell. At its one k-point, the perfect crystal's lowest empty level lies 0.79 eV above the conduction-band bottom, and the electron gains up to 0.12 eV by exchange with itself.", "With so narrow a gap in r²SCAN the bands are far from parabolic, so the band mass is rough, and so is a shallow level's depth. Only the nearest neighbours are listed, so longer bonds may be left out."], "on_the_method": {"known_error": "Twenty donors' levels were 0.13 eV from measured ones on average, but the eight deeper than 0.1 eV were 0.3 off and the worst 1.2."}}, "run_times": {"this_property": ["Our DFT code, r²SCAN single point (8 atoms, 4×4×4 k-mesh): 30 s on 4 vCPUs (Intel Xeon Platinum 8124M).", "Our DFT code, HSE06 single point with band energies, 2 runs (8 atoms, 100 k-points): 83 s (bands at 2 k-points) and 3.5 min (bands at 7 k-points) on 16 vCPUs.", "Our DFT code, HSE06 single point (8 atoms, 100 k-points): 2.8 min on 16 vCPUs (AMD EPYC).", "Our DFT code, r²SCAN single point with band energies (8 atoms, 5×5×5 k-mesh, bands at 4 k-points): 17 s on 4 vCPUs (Intel Xeon 6975P-C).", "Our DFT code, r²SCAN DFPT permittivity and Born charges with their ground state (8 atoms, 4×4×4 k-mesh): 10 min on 4 vCPUs (AMD EPYC 9R45).", "Our DFT code, r²SCAN DFPT Γ-point phonons with their ground state (8 atoms, 4×4×4 k-mesh): 4.3 min on 4 vCPUs (Intel Xeon 6975P-C).", "pydefect, finite-size charge corrections, 13 runs: 2 to 4 s each on 4 vCPUs, summing to 32 s.", "Its runs, timed or not, include those on the perfect crystal, and the semilocal search for the defect's structures."]}}